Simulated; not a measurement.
{"formula": "GdSi2", "space_group": "I4_1/amd", "property": "Mössbauer parameters", "of": {"nucleus": "155Gd"}, "method": {"name": "r²SCAN", "program": "dft", "known_error": "In our tests its isomer shifts missed 17 measured ones by 0.02 mm/s on average, of a range of 0.7."}, "notes": ["The parameters are for atoms at rest. Velocities are for the γ ray of 86.5 keV. The coupling is eQVzz, for the ground level's tabulated quadrupole moment Q of +1270 mb (Stone, IAEA, INDC(NDS)-0833, 2021).", "The isomer shift is against a source in SmPd₃, from the density at the nucleus by a straight line that is fitted to the measured shifts of 17 sites. Thirteen of those sites are in closely related silicides, and none is in an oxide. In our tests on three metals, Vzz was 0.4 to 1.6 times the measured one.", "Spin–orbit coupling is left out, which can move the gradients at and beside Gd. In our tests it moved some heavy elements' by next to nothing, and Bi's in Bi₂Se₃ by over half.", "The gradients are those of the magnetic state, whose order, uneven filling of the orbitals or slight distortion can give a site a gradient or an asymmetry that the structure's symmetry forbids.", "The remaining notes are on the crystal's structure and ground state.", "r²SCAN can choose the wrong magnetic order in a metal."], "caution": "Some of these results are doubtful; see the notes after them.", "values": {"sites": {"Gd": {"isomer_shift_mm_per_s": 0.67, "quadrupole_coupling_mm_per_s": 0.84, "Vzz_1e21_V_per_m2": 1.91, "asymmetry": 0.07, "Vzz_axis": "at 41° to its shortest bond (to Si)"}}}, "structure": {"origin_choice": 2, "cell": {"a": 4.077, "c": 14.03}, "sites": [["Gd", "4a", 0, 0.75, 0.125], ["Si", "8e", 0, 0.25, 0.2912]], "relaxed_in": "r²SCAN", "starting_structure": "a calculated one from the Materials Project"}, "ground_state": {"method": "r²SCAN", "program": "dft", "energy_above_hull_meV_per_atom": 41, "magnetic_order": "antiferromagnetic"}, "notes_on_the_results": {"notes": ["At Gd, a coarser mesh of k-points changes the quadrupole coupling by 0.06 mm/s.", "No hyperfine field is given, since in our tests at Eu and Gd its contact part was 3 to 8 times the whole measured field.", "The remaining notes are on the crystal's structure and ground state.", "In its magnetic order, a distortion strains the crystal by up to 0.5%, which is averaged out in the structure that is given."]}, "run_times": {"this_property": ["r²SCAN single point with electric field gradients, 2 runs (12 atoms, spin-polarised): 24 s (432 k-points) and 61 s (972 k-points) on 16 vCPUs (AMD EPYC)."]}}